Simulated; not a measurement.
{"step": "CH3CHC(O)CHCCC* + O* → CH2CHC(O)CHCCC* + OH*", "face": "Ir(211)", "about": "Part of a network of reactions for the thermal atomic layer deposition of Ir on itself. The slab was cut from the crystal at rev-vdW-DF2's lattice (a = 3.859 Å), and is 8.5 Å thick, with its lowest 50% of atoms held. It has (111) terraces three atoms wide, between (100) steps. In rev-vdW-DF2's tests of this slab with Cl, CO and an adatom, a finer k-mesh than the energies' moved an energy of adsorption by up to 0.008 eV (0.4%), a wider cell (where the site was the same) by 0.009 eV (0.5%), and more held layers by 0.02 eV (1.2%), where the percentages are of those energies' mean size.", "method": "Plane-wave PAW DFT in our DFT code. rev-vdW-DF2 made the structures and vibrations, from starts that learned potentials proposed, and r²SCAN+rVV10, optB88-vdW and RPBE are single points on those structures. optB88-vdW is close kin to rev-vdW-DF2, so their agreement shows little, and RPBE has no dispersion, so it binds large fragments too weakly. A star marks what is adsorbed. Each fragment is alone in its cell on a clean face, where a film that grows is crowded and rough. Energies are electronic, with no zero-point energy unless they say so. The slab is Ir72, with its lowest 36 atoms held, in a cell of 1.09 nm² by 27.5 Å, with a dipole correction. Its k-mesh is 2×2 shifted for structures and 3×3 shifted for energies, which are extrapolated from a Gaussian smearing of 0.2 eV. Each energy had a search for lower electronic states. rev-vdW-DF2's also tested for a magnet, and the other methods have spin only where it found one. Wavenumbers are with the slab held still, so by the reduced mass the stretch of a bond to one of its atoms is too low, by up to about half where that atom is much the lighter. Reactants and products are each at their lowest found, and apart, from runs that aren't among those timed here. Atoms count as bonded within 1.22 times the sum of their covalent radii plus 0.1 Å, and hollows of different stacking aren't told apart.", "search": "The learned potential PET-MAD began 18 scans and 40 guesses with the bonds half made, and refined the lowest, which it also tried at 24 other places. Another learned potential climbed from 32 copies of the lowest tops. DFT tried 3 of the lowest paths, and a lower one may exist. Moves between sites and conformers are taken to be faster than the step. One calculator jumped between all these structures, which is the likely cause of any warning on its trajectory's energy.", "known_errors": ["Against 15 barriers of small molecules on Ru, Rh, Ir and NiAl, derived from measurements (three are those of functionals that match molecular beams, one of them RPBE), the mean absolute error was 0.41 eV (46% of the mean size) in rev-vdW-DF2, 0.50 (55%) in r²SCAN+rVV10, 0.35 (39%) in optB88-vdW and 0.16 (18%) in RPBE. On average rev-vdW-DF2 put the 7 from the gas 0.56 eV (77%) too low, the 5 splittings on the surface 0.29 eV (31%) too low and the 3 recombinations 0.28 eV (22%) too high. In rev-vdW-DF2, 29 differences between them of over 0.2 eV (0.87 on average) were 58% off, and 86% had the right sign. So rev-vdW-DF2 missed our pass mark (0.2 eV and 25%, with differences under 50% off and 85% right in sign). RPBE met it. Trends between faces are barely tested. No measured case had a halogen, a precursor or a large ligand, or was on Mo or a silicide.", "A random 162 steps were searched again on PET-MAD alone, about three times as hard and from another seed. In rev-vdW-DF2 its top was over 0.1 eV lower (about 14% of a typical barrier) in 24, and that much higher in 11. Only 10 of the lower ones were converged saddles that lead to the products, and those were at most 0.5 eV lower.", "As a test of the program alone, VASP made r²SCAN+rVV10 single points on the same structures for 1099 steps of smaller fragments without spin. Its barriers differed from our DFT code's by a mean 0.004 eV (0.6% of their mean size), and by at most 0.03."], "outcome": "The top is a saddle that was converged on DFT's forces, with a negative curvature along its mode. DFT relaxations from its two sides gave the structures before and after it. Those could stop at 0.05 eV/Å, so either may be a shelf and no true minimum.", "top_above_the_reactants_eV": {"rev-vdW-DF2": 1.96, "r²SCAN+rVV10": 2.09, "optB88-vdW": 1.97, "RPBE": 2.07, "range": "0.13 eV, 6% of their mean size (0.13 eV without RPBE)"}, "reaction_energy_eV": {"rev-vdW-DF2": -0.22, "r²SCAN+rVV10": -0.37, "optB88-vdW": -0.17, "RPBE": -0.02, "range": "0.35 eV, 179% of their mean size (0.20 eV without RPBE)", "signs": "too near zero to tell"}, "rates": {"about": "By transition-state theory, at kT/h over the highest in free energy of the top and the two sides, with no tunnelling, diffusion or count of equivalent paths. Where two fragments meet, a constant is per site, and is to be multiplied by both coverages. The adsorbate's atoms vibrate harmonically on a rigid slab, with imaginary modes and those under 50 cm⁻¹ raised to that, which understates the entropy of what is loosely bound.", "°C": [200, 300, 400], "forward": {"rev-vdW-DF2_zero_point_change_to_the_top_eV": -0.14, "rev-vdW-DF2_prefactor_over_the_top_at_300_°C_per_s": "3.8e+12", "log10_rate_constant_per_s": {"rev-vdW-DF2": [-6.9, -3.5, -1.1], "r²SCAN+rVV10": [-8.3, -4.6, -2.0], "optB88-vdW": [-7.0, -3.6, -1.1], "RPBE": [-8.0, -4.4, -1.8], "range": [1.4, 1.1, 0.9], "range_without_RPBE": [1.4, 1.1, 0.9]}}, "backward": {"rev-vdW-DF2_zero_point_change_to_the_top_eV": -0.15, "rev-vdW-DF2_prefactor_over_the_top_at_300_°C_per_s": "7.1e+12", "log10_rate_constant_per_s": {"rev-vdW-DF2": [-8.9, -5.0, -2.3], "r²SCAN+rVV10": [-11.8, -7.5, -4.4], "optB88-vdW": [-8.4, -4.7, -2.0], "RPBE": [-7.8, -4.2, -1.6], "range": [4.0, 3.3, 2.8], "range_without_RPBE": [3.4, 2.8, 2.4]}}}, "in_rev-vdW-DF2": {"apart": {"CH3CHC(O)CHCCC*": "C to 2 Ir (×3); C to 1 Ir (×3); O to 1 Ir", "O*": "O to 2 Ir", "CH2CHC(O)CHCCC*": "C to 2 Ir (×2); C to 1 Ir (×4); O to 1 Ir", "OH*": "O to 2 Ir"}, "along_the_path": {"before": {"eV_against_the_top_on_the_structures_mesh": -1.09, "parting_C10–H11_Å": 1.1, "forming_H11–O14_Å": 2.52, "bonded": "C to 2 Ir (×3); C to 1 Ir (×2); O to 1 Ir; O to 2 Ir"}, "top": {"eV_against_the_top_on_the_structures_mesh": 0.0, "parting_C10–H11_Å": 1.32, "forming_H11–O14_Å": 1.3, "bonded": "C to 2 Ir (×2); C to 1 Ir (×3); O to 1 Ir; O to 2 Ir"}, "after": {"eV_against_the_top_on_the_structures_mesh": -0.6, "parting_C10–H11_Å": 2.33, "forming_H11–O14_Å": 0.99, "bonded": "C to 2 Ir (×2); C to 1 Ir (×3); O to 1 Ir; O to 2 Ir"}}, "at_the_top": {"bonds_to_the_slab_Å": {"C1–Ir(s)": [1.94, 2.02], "C2–Ir(s)": [2.06], "C3–Ir(s)": [2.07, 2.31], "C4–Ir(s)": [2.18], "C6–Ir(s)": [2.33], "O7–Ir(s)": [2.03], "O14–Ir(s)": [1.98, 2.05]}, "own_bonds_Å": {"C1–C2": 1.39, "C2–C3": 1.42, "C3–C4": 1.43, "C4–C6": 1.51, "C6–O7": 1.37, "C6–C8": 1.42, "C8–C10": 1.4, "C10–H11": 1.32}, "bader_charge_e": -1.56, "bader_charges_e": {"C1": -0.29, "C2": -0.21, "C3": -0.17, "C4": -0.05, "C6": 0.5, "O7": -0.95, "C8": 0.0, "C10": -0.12, "O14": -0.86}, "work_function_eV": {"clean": 5.53, "with_it": 4.93}, "d_band_centre_of_the_bonded_atoms_when_clean_eV": -2.04, "largest_move_of_a_slab_atom_Å": 0.19, "wavenumbers_cm-1": "1229i 100 115 162 197 219 261 281 325 343 357 387 391 422 445 476 519 530 606 607 644 706 780 861 877 908 995 1006 1107 1139 1206 1239 1278 1290 1335 1404 1463 1526 3003 3019 3042 3110", "structure_Å": "C1 0.00 0.00 0.85; C2 0.17 1.34 0.55; C3 0.69 2.63 0.84; C4 0.17 3.80 1.48; H5 -0.80 3.74 2.00; C6 1.11 4.88 1.96; O7 0.59 6.14 2.00; C8 2.10 4.46 2.88; H9 2.19 3.37 2.97; C10 3.12 5.23 3.46; H11 3.91 5.01 2.42; H12 3.01 6.31 3.48; H13 3.67 4.79 4.30; O14 4.22 4.91 1.16; Ir(s) 0.38 -1.75 0.10; Ir(s) -1.87 -0.08 0.08; Ir(s) -0.34 1.65 -1.42; Ir(s) -0.02 4.25 -0.65; Ir(s) 2.16 2.52 -0.61; Ir(s) 2.48 5.14 0.10; Ir(s) 0.31 6.82 0.11; Ir(s) 4.69 3.32 0.09"}}, "run_times": ["a search for a fragment's poses with the learned potential PET-MAD (85 atoms): 1,492 s on 16 vCPUs (Intel Xeon).", "a search for a step's saddles with the learned potential PET-MAD (86 atoms): 2,938 s on 16 vCPUs (Intel Xeon).", "rev-vdW-DF2 search for a saddle and its ends in our DFT code, with the learned potential PET-MAD choosing the steps, 2 runs (86 atoms): 776 to 4,392 s each on 16 vCPUs (AMD EPYC, Intel Xeon).", "rev-vdW-DF2 relaxation of a slab in our DFT code (72 atoms): 37 s on 16 vCPUs (AMD EPYC).", "rev-vdW-DF2 single point on a slab in our DFT code, with a search for lower electronic states, 3 runs (72 to 86 atoms): 43 to 546 s each on 16 vCPUs (AMD EPYC).", "r²SCAN+rVV10 single point on a slab in our DFT code, with a search for lower electronic states, 2 runs (72 to 86 atoms): 302 to 1,012 s each on 16 vCPUs (AMD EPYC, Intel Xeon).", "optB88-vdW single point on a slab in our DFT code, with a search for lower electronic states, 2 runs (72 to 86 atoms): 76 to 103 s each on 16 vCPUs (AMD EPYC, Intel Xeon).", "RPBE single point on a slab in our DFT code, with a search for lower electronic states, 2 runs (72 to 86 atoms): 53 to 168 s each on 16 vCPUs (AMD EPYC, Intel Xeon).", "searches for saddles and their ends with a learned potential, and not DFT (86 atoms): 8 s on one shared H100.", "rev-vdW-DF2 force constants of an adsorbate by finite differences in our DFT code, 3 runs (86 atoms): 611 to 2,230 s each on 16 vCPUs (AMD EPYC, Intel Xeon)."]}